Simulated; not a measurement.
{"formula": "Zr2RuPtBi2", "space_group": "I-42d", "property": "elastic stiffness", "method": {"name": "r²SCAN, from the stresses under strains of about 1% with the atoms relaxed, at 0 K", "program": "dft", "known_error": "In our tests of r²SCAN on semiconductors and insulators without moments, the bulk modulus was typically 6% from the measured one (167 crystals), and the shear modulus 4%, mostly too high (57)."}, "notes": ["The constants are the independent ones, in Voigt's notation, with x along a and y in the plane of a and b.", "The first three moduli are a polycrystal's, as Hill's means of Reuss's and Voigt's bounds, and they give the sound speeds and the Debye temperature. The hydrostatic bulk modulus is a single crystal's, in the limit of zero pressure. The minimum conductivity is Cahill's estimate of what vibrations alone would carry in the same solid fully disordered, at high temperature, and isn't the crystal's.", "An elastically stable crystal can still have unstable vibrations.", "The values leave out spin–orbit coupling."], "caution": "The crystal's structure or ground state is in some doubt; see the notes after the results.", "structure": {"cell": {"a": 6.461, "c": 12.878}, "sites": [["Zr", "8d", 0.2462, 0.25, 0.125], ["Ru", "4a", 0, 0, 0], ["Pt", "4b", 0, 0, 0.5], ["Bi", "8d", 0.7591, 0.25, 0.125]], "relaxed_in": "r²SCAN", "starting_structure": "a calculated one from the Open Quantum Materials Database"}, "values": {"bulk_modulus_GPa": 135, "shear_modulus_GPa": 55.5, "young_modulus_GPa": 146, "poisson_ratio": 0.32, "elastically_stable": true, "elastic_constants_GPa": {"C11": 211, "C12": 96.4, "C13": 95.4, "C33": 214, "C44": 54.6, "C66": 52.2}, "density_g_per_cm3": 11.1, "hydrostatic_bulk_modulus_GPa": 135, "bulk_modulus_bounds_GPa": [135, 135], "shear_modulus_bounds_GPa": [55.4, 55.6], "universal_anisotropy_index": 0.01, "bulk_over_shear_modulus": 2.42, "young_moduli_along_x_y_z_GPa": [152, 152, 155], "linear_compressibilities_along_x_y_z_per_TPa": [2.49, 2.49, 2.46], "longitudinal_sound_speed_km_per_s": 4.34, "transverse_sound_speed_km_per_s": 2.24, "mean_sound_speed_km_per_s": 2.51, "debye_temperature_K": 265, "minimum_lattice_thermal_conductivity_W_per_m_K": 0.62}, "ground_state": {"method": "r²SCAN", "program": "dft", "energy_above_hull_meV_per_atom": 0, "magnetic_order": "none"}, "notes_on_the_results": {"notes": ["The remaining notes are on the crystal's structure and ground state.", "Spin–orbit coupling narrows the gap in r²SCAN little, if at all. In our tests on such compounds of Pb, Bi or Po, that gap was typically 20 to 30% narrower than HSE06's, which may itself be too wide."]}, "run_times": {"this_property": ["r²SCAN relaxation in a fixed cell for the elastic constants, 4 runs (12 atoms, 200 k-points, 4 steps): 35 to 46 s each on 16 vCPUs (AMD EPYC), summing to 2.8 min."]}}